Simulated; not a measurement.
{"formula": "C11H16O2", "space_group": "P2_1", "property": "band gap", "method": {"name": "HSE06, without phonons or spin–orbit coupling, but for the values that name the coupling", "program": "dft", "known_error": "In our tests on crystals of molecules or rare-gas atoms, HSE06's gap was 2 to 4.6 eV narrower than our G₀W₀'s and 3.8 narrower than one measured band gap, though 0.3 above one edge of absorption."}, "notes": ["HSE06's band edges were sought on its k-mesh, at points where the ground state's bands lie at or near their edges, and where its own levels pointed to a narrower gap. So a place that symmetry doesn't fix is usually taken from those bands, and is only rough.", "Coordinates of k are in the reciprocal axes of the conventional cell."], "values": {"band_gap_eV": 4.81, "gap_type": "indirect", "valence_top_at": "zone-boundary point k = (0.5, 0, −0.5)", "conduction_bottom_at": "near k = (0.5, 0.43, 0)", "least_direct_gap_eV": 4.85, "least_direct_gap_at": "near k = (0.5, 0.33, −0.5)", "band_gap_with_spin_orbit_eV": 4.81}, "structure": {"cell": {"a": 5.294, "b": 7.099, "c": 12.258, "beta": 91.19}, "sites": [["C", "2a", 0.0282, 0, 0.1108], ["C", "2a", 0.071, 0.2342, 0.4202], ["C", "2a", 0.1297, 0.0374, 0.3731], ["C", "2a", 0.194, 0.1433, 0.1733], ["C", "2a", 0.2768, 0.549, 0.2753], ["C", "2a", 0.2964, 0.0446, 0.2748], ["C", "2a", 0.3095, 0.3426, 0.4403], ["C", "2a", 0.4031, 0.4767, 0.3759], ["C", "2a", 0.401, 0.2177, 0.1], ["C", "2a", 0.4416, 0.555, 0.1765], ["C", "2a", 0.4267, 0.8683, 0.8499], ["H", "2a", 0.0255, 0.7109, 0.503], ["H", "2a", 0.0493, 0.4687, 0.6493], ["H", "2a", 0.0456, 0.566, 0.9639], ["H", "2a", 0.0577, 0.8106, 0.6343], ["H", "2a", 0.0709, 0.2582, 0.1984], ["H", "2a", 0.1301, 0.4512, 0.8413], ["H", "2a", 0.1411, 0.8781, 0.0878], ["H", "2a", 0.227, 0.951, 0.4343], ["H", "2a", 0.2754, 0.8993, 0.9066], ["H", "2a", 0.3271, 0.6043, 0.1071], ["H", "2a", 0.3103, 0.2732, 0.0254], ["H", "2a", 0.3342, 0.8132, 0.776], ["H", "2a", 0.4267, 0.2951, 0.5089], ["H", "2a", 0.4122, 0.1607, 0.8059], ["H", "2a", 0.4046, 0.0268, 0.61], ["H", "2a", 0.4839, 0.5977, 0.9248], ["O", "2a", 0.0561, 0.6005, 0.2729], ["O", "2a", 0.5028, 0.9684, 0.2761]], "relaxed_in": "r²SCAN+rVV10", "starting_structure": "a measured one from the Crystallography Open Database"}, "ground_state": {"method": "r²SCAN+rVV10", "program": "dft", "energy_above_hull_meV_per_atom": 150, "band_gap_eV": 3.51, "magnetic_order": "none"}, "notes_on_the_results": {"notes": ["Spin–orbit coupling doesn't change the gap in r²SCAN on this structure, and so is taken not to change HSE06's.", "The remaining notes are on the crystal's structure and ground state.", "Its volume ends 6% smaller than in the measured structure from which it began. The calculation leaves out thermal and zero-point expansion."]}, "run_times": {"this_property": ["HSE06 single point with band energies (58 atoms, 18 k-points, bands at 8 k-points): 56 s on 16 vCPUs (Intel Xeon).", "r²SCAN single point, 2 runs (58 atoms): 10 s (24 k-points) and 22 s (96 k-points) on 16 vCPUs (Intel Xeon).", "r²SCAN single point with band energies, 3 runs (58 atoms, 24 k-points): from 19 s (bands at 20 k-points) to 27 s (bands at 75 k-points) on 16 vCPUs (Intel Xeon), summing to 72 s.", "r²SCAN+SOC single point with band energies (58 atoms, 24 k-points, with a search for the band edges over many further k-points): 2.1 min on 16 vCPUs (Intel Xeon).", "Together these used 77 vCPU-minutes.", "Of these, the runs added for a study of the band edges with spin–orbit coupling (methods run: r²SCAN, r²SCAN+SOC) used 62 vCPU-minutes.", "A calculation may also rest on runs that weren't added for it."]}}